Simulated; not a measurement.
{"formula": "VZn3", "space_group": "P4/mmm", "property": "magnetic moments under pressure", "method": {"name": "r²SCAN, from cells of slightly less and more volume with the shape and atoms relaxed, at 0 K", "program": "dft", "known_error": "In our tests of r²SCAN on three strongly magnetic metals, the net moment's fall with pressure was within 12% of the measured one in two of them, but three times too small in YFe₂, and in 29 crystals whose d ln m/d ln V was 1 or more, another meta-GGA found no magnetic order in half, and typically differed by a factor of two in the rest."}, "notes": ["The remaining notes are on the crystal's structure and ground state.", "r²SCAN can give a metal moments that are too large, or that the real one lacks, and can choose the wrong order."], "values": {"log_moment_slope_with_log_volume": 3.12, "hydrostatic_bulk_modulus_GPa": 102}, "structure": {"cell": {"a": 3.876, "c": 3.699}, "sites": [["V", "1a", 0, 0, 0], ["Zn", "1c", 0.5, 0.5, 0], ["Zn", "2e", 0, 0.5, 0.5]], "relaxed_in": "r²SCAN", "starting_structure": "a measured one from the Crystallography Open Database"}, "ground_state": {"method": "r²SCAN", "program": "dft", "energy_above_hull_meV_per_atom": 0, "magnetic_order": "antiferromagnetic"}, "notes_on_the_results": {"notes": ["With 2% less and more volume (steps of 0.02 in ln V), and the shape and atoms relaxed, in the same magnetic order, the pressure changes by +2.15 and −1.93 GPa, which is a bulk modulus of 102 GPa. Each 1% of volume changes a by 0.42% and c by 0.17%.", "The integral of the spin density's size, which is 0.55 μB per atom, changes by −6.23% when squeezed and by +6.24% when stretched, so d ln m/d ln V is 3.12.", "The remaining notes are on the crystal's structure and ground state.", "The crystal's relaxation began in space group Pm-3m with 4 atoms in the primitive cell, and didn't keep that symmetry."]}, "run_times": {"this_property": ["r²SCAN relaxation in a fixed cell, 5 runs (8 atoms, 784 k-points, spin-polarised, 1 step): 13 to 40 s each on 16 vCPUs, summing to 1.9 min."]}}